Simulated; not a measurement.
{"formula": "K2SrV4O12", "space_group": "P4/nbm", "property": "large polarons", "method": {"name": "r²SCAN, by Fröhlich's model and Feynman's solution of it, from the band masses, the Born charges and the vibrations at Γ", "program": "dft", "known_error": "In our tests on six simple semiconductors and halides, the electrons' coupling lay within 20% of the value that follows from measurements in five (listed by Devreese, arXiv:cond-mat/0004497) and was half of it in CuCl (whose measured phonon we took from memory), and holes, edges of d or f bands and compounds of Pb, Bi or Po weren't tested."}, "notes": ["Masses are in electron masses, at the polar phonons' energy from each band edge, and α is the Fröhlich coupling. The model leaves out short-range forces, which can trap a carrier whatever its α.", "The remaining notes are on the crystal's structure and ground state.", "In a chromate or an alkali metal's vanadate, the gap in r²SCAN can be too wide, as four were by 15 to 23% in our tests."], "caution": "Some of these results are doubtful; see the notes after them.", "structure": {"origin_choice": 2, "cell": {"a": 10.898, "c": 5.343}, "sites": [["K", "4e", 0, 0, 0], ["Sr", "2a", 0.25, 0.25, 0], ["V", "8l", 0.5301, 0.25, 0.5], ["O", "8m", 0.1259, 0.8741, 0.3958], ["O", "16n", 0.0552, 0.2046, 0.2641]], "relaxed_in": "r²SCAN", "starting_structure": "a measured one from the Crystallography Open Database"}, "values": {"electron_frohlich_coupling": 10.5, "electron_polaron_binding_meV": null, "electron_polaron_mass_m_e": null, "hole_frohlich_coupling": 12.0, "hole_polaron_binding_meV": null, "hole_polaron_mass_m_e": null, "mean_longitudinal_polar_phonon_meV": 40}, "ground_state": {"method": "r²SCAN", "program": "dft", "energy_above_hull_meV_per_atom": 0, "magnetic_order": "none"}, "notes_on_the_results": {"notes": ["ε∞ is 3.08 and ε₀ is 8.21, and 1/ε∞ − 1/ε₀, as a mean over directions, is 0.203. The longitudinal polar modes that screen most lie between 14 and 125 meV. One mean stands for them only roughly.", "Electrons, at Γ: the conductivity mass is 6.7, and α uses ⟨√m⟩² = 5.7. Summed over the polar modes, α is 10.49, and with a mean phonon of 38 meV the length √(ħ/2mω) is 4.2 Å. The polaron is bound by 555 meV, and its mass is 1200. With the band's anisotropy, the coupling adds to the polaron's mass, to first order, as α = 11.78 would in a round band. By direction and band, the masses run from about 3.4 to 18 or more, so one mass stands for them only roughly. The polaron's binding and mass count as no value, since so strongly coupled a carrier may well trap itself and hop, which a large polaron's model doesn't describe.", "Holes, at Γ: the conductivity mass is 10, and α uses ⟨√m⟩² = 8.9, over 2 bands. Summed over the polar modes, α is 12.02, and with a mean phonon of 41 meV the length √(ħ/2mω) is 3.2 Å. The polaron is bound by 754 meV, and its mass is 4100. With the band's anisotropy, the coupling adds to the polaron's mass, to first order, as α = 15.78 would in a round band. The bands' mixing, which is left out, would make the polaron heavier. By direction and band, the masses run from about 2.6 to 24 or more, so one mass stands for them only roughly. The polaron's binding and mass count as no value, since so strongly coupled a carrier may well trap itself and hop, which a large polaron's model doesn't describe.", "Each band within 0.12 eV of an edge is calculated out to 0.4 Å⁻¹ from it, and interpolated smoothly between the calculated directions. The conductivity mass is from the carriers' mean squared speed in those bands, by Boltzmann's weights. Their kT is set to two fifths of the phonons' energy, so that a parabolic band's current would be carried at that energy.", "For the coupling and the range of masses, a band is taken as a parabola in each direction, which understates α and the polaron's mass where it flattens further out. Where it doesn't reach the phonons' energy, the parabola is fitted where it comes nearest to that, and is rough. In the coupling, a split-off band counts by its Boltzmann factor at 300 K, or is left out if it's over 0.04 eV away and flat in some direction. A polaron's mass is the conductivity mass times the factor that Feynman's whole solution gives for the ellipsoid that best fits its band.", "The lowest vibration at Γ, at 13 cm⁻¹, is too near zero to tell whether the crystal would distort."]}, "run_times": {"this_property": ["r²SCAN DFPT Γ-point phonons, permittivity and Born charges with their ground state (38 atoms, 24 k-points, further k-points of its own for the field's response): 1.9 min on 16 vCPUs (AMD EPYC).", "r²SCAN single point with band energies (38 atoms, 24 k-points, bands at 49 k-points): 25 s on 16 vCPUs (AMD EPYC).", "Together these used 37 vCPU-minutes."]}}